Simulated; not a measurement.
{"formula": "WMoRh4", "space_group": "C2/m", "property": "orbital make-up of the electronic states", "method": {"name": "r²SCAN, with Löwdin's projections of the states", "program": "our DFT code", "known_error": "In our tests on 61 crystals, our DFT code and VASP agreed within 0.05 eV on a centre and 1 point on a share nine times in ten, but another choice of orbitals often changes a share by 10 to 60% of itself, and typically moves a centre by 0.1 eV, or by 0.3 for an early metal's d and 0.7 for a metal's p."}, "notes": ["Our DFT code projects the states on free atoms' orbitals, made orthogonal by Löwdin's method, and our own script averages over energy, so counts and shares are approximate.", "A shell's centre is the mean energy of the middle 80% of its filled states, over all its element's atoms, and its marks are the means around their 10% and 90% points. Its count includes its share of the bonds, so a formally empty shell has one too.", "Energies are from the Fermi level, and states are counted down to −12 eV, or −17 for W 5d and Mo 4d. A shell may have gaps between its marks, so its centre is a mean and needn't be a level. Weight in a distant band can pull a mark far out, and the centre too.", "Densities of states are of both spins, and are converged to about 5%, except beside narrow peaks and in dips. Those at the Fermi level are averaged over about 0.1 eV, so beside a steep edge they take in its tail.", "The rest of the states lies in shells that aren't named, such as most elements' outer s, or in no orbital, as between the atoms. Most metals' empty p shells aren't projected on, so their neighbours' counts and shares take in part of that weight.", "These states are calculated without spin–orbit coupling, which would split W 5d."], "values": {"filled_shells": {"W 5d": {"electrons_per_atom": 4.7, "centre_eV": -3.05, "lower_mark_eV": -5.4, "upper_mark_eV": -0.7}, "Mo 4d": {"electrons_per_atom": 5.1, "centre_eV": -2.87, "lower_mark_eV": -5.3, "upper_mark_eV": -0.6}, "Rh 4d": {"electrons_per_atom": 8.2, "centre_eV": -2.98, "lower_mark_eV": -5.2, "upper_mark_eV": -0.7}}, "states_at_the_fermi_level_per_eV_per_atom": 1.01, "mean_states_per_eV_per_atom_in_ranges_from_the_fermi_level": {"−1.5 to 0 eV": 1.21, "−0.3 to 0 eV": 1.05, "0 to 0.3 eV": 0.86, "0 to 1.5 eV": 0.64}, "shares_at_the_fermi_level_percent": {"Rh 4d": 66, "Mo 4d": 14, "W 5d": 11, "the rest": 9}, "states_at_the_fermi_level_per_eV_per_atom_of_its_element": {"W 5d": 0.69, "Mo 4d": 0.85, "Rh 4d": 1.0}}, "structure": {"cell": {"a": 8.699, "b": 3.812, "c": 5.446, "beta": 108.24}, "sites": [["W", "2a", 0, 0, 0], ["Mo", "2c", 0, 0, 0.5], ["Rh", "4i", 0.3344, 0, 0.167], ["Rh", "4i", 0.3352, 0, 0.6678]], "relaxed_in": "r²SCAN", "starting_structure": "a calculated one from the Alexandria database"}, "ground_state": {"method": "r²SCAN", "program": "our DFT code", "energy_above_hull_meV_per_atom": 81, "magnetic_order": "none"}, "notes_on_the_results": {"notes": ["Within 1.5 eV of the Fermi level the density of states, per eV and atom and averaged over about 0.1 eV, is highest (1.47) at −0.75 eV. Within 1.5 eV of the Fermi level it is lowest (0.49) at +1.40 eV."]}, "run_times": {"this_property": ["Our DFT code, r²SCAN single point with density of states (6 atoms, 700 k-points, 4,693-point k-mesh for the density of states): 29 s on 16 vCPUs (AMD EPYC)."]}}